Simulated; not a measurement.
{"formula": "Tl4I3F", "space_group": "Immm", "property": "band gap", "method": {"name": "HSE06, without phonons or spin–orbit coupling, but for the values that name the coupling", "program": "dft", "known_error": "In our tests on ten halides of Tl or Pb, HSE06 without spin–orbit coupling missed the measured gap by 0.3 eV on average, either way."}, "notes": ["The change that spin–orbit coupling makes to the gap is from HSE06 made self-consistent with it.", "In our tests on five halides of Tl or Pb, HSE06's gap with the coupling was 0.4 to 1.0 eV narrower than the measured one.", "Coordinates of k are in the reciprocal axes of the conventional cell."], "structure": {"cell": {"a": 4.734, "b": 7.878, "c": 16.204}, "sites": [["Tl", "8l", 0, 0.2394, 0.3897], ["I", "2a", 0, 0, 0], ["I", "4j", 0.5, 0, 0.2911], ["F", "2c", 0.5, 0.5, 0]], "relaxed_in": "r²SCAN+rVV10", "starting_structure": "a calculated one from the Alexandria database"}, "values": {"band_gap_eV": 2.22, "gap_type": "direct", "valence_top_at": "zone-boundary point k = (0, 0, 1)", "conduction_bottom_at": "zone-boundary point k = (0, 0, 1)", "least_direct_gap_eV": 2.22, "band_gap_with_spin_orbit_eV": 1.96, "least_direct_gap_with_spin_orbit_eV": 1.96}, "ground_state": {"method": "r²SCAN+rVV10", "program": "dft", "energy_above_hull_meV_per_atom": 61, "band_gap_eV": 1.9, "band_gap_with_spin_orbit_eV": 1.65, "magnetic_order": "none"}, "run_times": {"this_property": ["HSE06 single point with band energies, 2 runs (8 atoms): 5 s (15 k-points, bands at 1 k-point) and 27 s (45 k-points, bands at 5 k-points) on 16 vCPUs.", "HSE06+SOC single point with band energies (8 atoms, 15 k-points, bands at 1 k-point): 32 s on 16 vCPUs (AMD EPYC).", "Together these used 17 vCPU-minutes."]}}